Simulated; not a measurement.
{"material": "amorphous SiO₂/largely crystalline HfO₂ with an oxide layer of 50% Dy and 50% Ti", "family": "dipole layers between amorphous silica and largely crystalline hafnia", "design": {"dopant": "Dy", "codopant": "Ti", "share": 50}, "added_cations_1e14_per_cm2": {"Dy": 3.63, "Ti": 3.63}, "method": "Learned potentials made this structure. NEP89 quenched the two films, and PET-MAD relaxed them, and then, with every mass set to 25 u, melted the middle of the stack at 5000 K, held it at 3200 K for 4.5 ps, cooled it to 1400 K in 9 ps and then to 100 K, and relaxed it. r²SCAN in our DFT code at 500 eV (PAW, Γ point, dipole correction) then relaxed it for up to 12 steps, towards 0.12 eV/Å. Atoms tagged 0 stayed where the potentials put them, and those tagged 2 moved as one body. The undoped stacks' and crystalline oxides' values were calculated beforehand in our DFT code, with the same PAW files. A threshold shift is the vacuum step of a blank, which is the same stack with a layer of HfO₂, less this stack's. The learned potential is poor for open 4f shells, so it melted Y in place of Dy, and only the DFT relaxation tells the two apart. There Dy is trivalent, with its 4f electrons held in the core, so their levels are left out of the gap.", "check_against_measurements": "This method missed its check: for six elements, differences between mean shifts were 0.32 V off, where 0.25 was allowed and predicting no change gives 0.44. That supports a large change's direction, and not its size. The other quantities are unchecked. Measured with Dy alone, in other stacks: about −0.25 V from a 1 nm cap, of which an unknown share reached the interface (Van Elshocht et al., Journal of Vacuum Science and Technology B 27, 209, 2009). Measured with Ti alone, in other stacks: about +0.25 V for 1 nm of its oxide (Maeng et al., Applied Physics Letters 96, 082905, 2010).", "limits": "There is no silicon channel, gate metal or fixed charge, and the layer was put at the interface by hand. The potentials have no explicit long-range electrostatics. PET-MAD's energies favour large dipoles more than r²SCAN's do, so it probably exaggerates differences between layers. The slab's free faces can set its gap. The melt's height is fixed by an assumed volume for each oxide, which the added thickness mostly repeats.", "note": "This is one small glass. Its step scatters from glass to glass by 0.6 to 1.2 V, depending on the layer, so only the mean of many is a prediction. A state's shares are as our DFT code divides it among the atoms, and another division would give other shares.", "caution": "Some of these results are doubtful; see the notes after them.", "zero_of_the_shifts": "The blank only adds HfO₂ to HfO₂, which should shift nothing, yet its vacuum step lies 0.26 ± 0.05 V from that of the stack with no layer, for an unknown cause. So the zero of these shifts is unsure by about that much, and those from the blank were mostly more negative than the measured ones. This layer's mean shift is negative from the blank and positive from the stack with no layer, so the calculation doesn't show which way it moves a threshold.", "threshold_shift_of_all_cells_V": {"mean": -0.219, "standard_error": 0.068, "cells": 127, "mean_from_the_stack_with_no_layer": 0.053}, "r2SCAN": {"vacuum_step_hafnia_less_silica_eV": -0.91, "slab_gap_eV": 3.474, "highest_filled_state_shares": {"Si": 0.0, "O": 0.96, "Hf": 0.04, "Dy": 0.0, "Ti": 0.0}, "lowest_empty_state_shares": {"Si": 0.0, "O": 0.23, "Hf": 0.04, "Dy": 0.01, "Ti": 0.71}, "threshold_shift_V": 0.059, "largest_force_left_eV_per_angstrom": 0.059, "dopants": {"Dy": {"effective_coordination_number": 5.69, "oxygen_bond_angstrom": 2.289, "share_of_its_oxygens_on_Si": 0.38, "share_of_its_oxygens_on_Hf": 0.52}, "Ti": {"effective_coordination_number": 4.15, "oxygen_bond_angstrom": 1.875, "share_of_its_oxygens_on_Si": 0.16, "share_of_its_oxygens_on_Hf": 0.68}}, "Si_O_Si_bridges": 42, "oxygens_on_one_Si": 12, "O_O_bonds": 0}, "structure_from_the_learned_potentials": {"cell_angstrom": [10.5, 10.5, 29.0], "elements": "Si O Si O O O O O O Si O O O O Si Si O Si O Si O O O O Si O Si Si O O Si O O Si Si Si O O O Si O Si O O O Si Si Si Si O O O O O O O O O O O Si Si O O Si O O Si O O O O O O O Hf Hf O O Hf O O O Hf O O Hf O Hf O O Hf O Hf O O Hf Hf O O Hf O O Hf O O O O Hf Hf Hf O O O O O Hf O Hf O O O O O O O O Hf Hf O O O Hf Hf Hf O O O O O O Hf Hf O Dy Ti O Ti O O Dy O O O O O O Dy Ti O O Ti O O O Dy", "tags": "0001010000110101000111100111100111110110010100100001100100011101111000111121211111212121212121111122121121212222111221222221121112212212122212221111111111111111111111", "positions_angstrom": [[9.522, 5.212, 6.364], [1.116, 10.161, 7.575], [8.882, 2.516, 6.358], [4.145, 9.164, 18.913], [2.77, 6.05, 5.532], [8.516, 2.942, 12.374], [8.828, 3.955, 5.581], [6.67, 3.954, 8.93], [2.35, 8.626, 5.65], [1.227, 9.735, 5.985], [0.439, 7.588, 12.802], [9.806, 5.281, 12.434], [7.623, 1.512, 6.091], [4.08, 8.292, 9.984], [9.323, 7.994, 6.304], [3.457, 4.467, 9.099], [2.025, 3.406, 5.27], [4.542, 7.228, 8.815], [2.175, 1.933, 7.32], [3.661, 1.11, 12.788], [8.644, 1.122, 10.587], [0.685, 1.523, 9.53], [2.682, 4.618, 12.942], [5.944, 7.46, 7.996], [6.15, 8.318, 6.616], [2.311, 0.554, 13.538], [9.69, 6.87, 12.102], [10.343, 8.05, 9.364], [2.839, 0.058, 9.297], [8.635, 5.38, 7.732], [1.447, 2.0, 5.863], [6.856, 9.792, 10.431], [6.313, 2.34, 10.829], [6.01, 10.028, 11.827], [9.594, 3.944, 11.628], [2.185, 3.731, 11.724], [1.71, 0.561, 5.142], [4.252, 3.088, 9.363], [5.815, 8.79, 12.771], [3.375, 7.465, 6.1], [9.518, 6.581, 5.522], [7.613, 1.835, 11.63], [7.717, 8.217, 6.196], [4.444, 5.727, 9.388], [3.365, 7.484, 7.726], [2.111, 4.739, 6.246], [6.677, 7.075, 17.216], [8.258, 4.146, 8.707], [6.875, 0.624, 7.257], [3.033, 4.495, 7.541], [9.944, 7.774, 7.81], [6.989, 0.7, 12.632], [0.574, 3.211, 11.793], [5.924, 9.937, 6.709], [8.842, 2.826, 7.956], [9.603, 9.416, 9.91], [4.935, 7.755, 5.645], [0.576, 4.932, 6.744], [10.242, 9.147, 5.616], [1.442, 8.181, 9.475], [8.263, 10.277, 9.713], [5.786, 2.685, 9.335], [5.98, 1.523, 8.249], [9.785, 6.975, 10.454], [2.652, 9.122, 10.066], [9.025, 4.183, 10.141], [0.778, 8.939, 15.333], [1.67, 0.915, 8.473], [10.326, 1.927, 5.986], [8.086, 10.448, 8.102], [2.311, 4.43, 10.259], [2.06, 9.521, 11.529], [2.746, 10.088, 16.766], [1.298, 8.719, 18.83], [1.409, 4.679, 23.853], [0.814, 9.932, 17.253], [8.415, 6.124, 22.323], [10.24, 10.229, 13.066], [3.025, 8.293, 13.956], [10.226, 7.413, 19.697], [3.644, 1.623, 17.81], [1.48, 1.524, 20.065], [6.658, 2.288, 21.847], [10.066, 2.263, 19.753], [1.403, 2.236, 23.79], [7.618, 9.375, 14.618], [3.158, 3.531, 23.43], [1.432, 6.456, 20.278], [6.659, 3.538, 23.434], [2.885, 4.145, 18.562], [4.912, 9.93, 23.85], [3.304, 2.437, 19.633], [10.156, 7.531, 21.832], [2.984, 7.727, 19.71], [8.332, 0.972, 20.149], [5.177, 9.883, 16.221], [9.494, 10.083, 14.869], [8.161, 9.972, 18.429], [6.662, 10.258, 22.036], [8.415, 9.936, 23.848], [6.595, 2.155, 19.733], [3.162, 5.002, 22.038], [5.227, 3.592, 19.356], [8.743, 4.928, 18.44], [10.159, 10.257, 22.026], [6.833, 5.645, 18.068], [3.157, 2.281, 21.842], [10.304, 6.253, 17.897], [4.913, 0.873, 22.328], [10.162, 8.785, 23.416], [1.41, 0.87, 22.315], [10.151, 2.285, 21.836], [7.442, 6.967, 15.819], [0.14, 3.87, 18.776], [8.73, 6.134, 20.106], [8.411, 2.243, 23.799], [4.913, 6.12, 22.326], [7.028, 8.389, 18.078], [3.164, 8.783, 23.42], [6.673, 7.536, 21.841], [3.166, 7.53, 21.837], [3.164, 10.254, 22.029], [4.906, 4.682, 23.858], [2.865, 6.59, 18.043], [5.069, 6.903, 17.036], [1.412, 7.488, 23.785], [4.824, 1.132, 20.191], [1.442, 5.076, 17.422], [6.784, 7.523, 14.003], [8.422, 7.492, 23.798], [6.662, 5.009, 22.044], [8.557, 1.356, 15.394], [8.41, 0.877, 22.321], [1.412, 6.116, 22.319], [4.64, 5.361, 18.45], [4.905, 2.238, 23.803], [4.574, 1.543, 14.053], [4.918, 7.489, 23.796], [8.412, 4.686, 23.854], [10.161, 5.003, 22.034], [4.59, 6.37, 20.08], [6.668, 8.786, 23.426], [10.158, 3.532, 23.426], [1.413, 9.93, 23.84], [2.694, 1.824, 15.665], [1.516, 8.95, 13.463], [8.215, 3.401, 19.606], [9.89, 2.362, 16.473], [9.243, 9.085, 19.706], [1.026, 3.389, 16.268], [6.44, 0.664, 14.986], [5.061, 6.34, 14.278], [3.89, 3.772, 15.489], [9.337, 9.45, 16.898], [6.498, 0.825, 18.118], [0.562, 0.941, 15.741], [4.574, 0.281, 11.708], [0.761, 0.858, 11.563], [4.621, 10.499, 17.847], [9.977, 1.154, 18.032], [2.913, 2.253, 11.808], [3.584, 5.197, 14.516], [8.23, 7.227, 12.706], [2.344, 5.959, 15.674], [8.762, 3.704, 16.779], [3.408, 8.027, 16.053]]}, "structure_after_r2SCAN": {"cell_angstrom": [10.5, 10.5, 29.0], "elements": "Si O Si O O O O O O Si O O O O Si Si O Si O Si O O O O Si O Si Si O O Si O O Si Si Si O O O Si O Si O O O Si Si Si Si O O O O O O O O O O O Si Si O O Si O O Si O O O O O O O Hf Hf O O Hf O O O Hf O O Hf O Hf O O Hf O Hf O O Hf Hf O O Hf O O Hf O O O O Hf Hf Hf O O O O O Hf O Hf O O O O O O O O Hf Hf O O O Hf Hf Hf O O O O O O Hf Hf O Dy Ti O Ti O O Dy O O O O O O Dy Ti O O Ti O O O Dy", "tags": "0001010000110101000111100111100111110110010100100001100100011101111000111121211111212121212121111122121121212222111221222221121112212212122212221111111111111111111111", "positions_angstrom": [[9.522, 5.212, 6.364], [1.116, 10.161, 7.575], [8.882, 2.516, 6.358], [4.116, 9.272, 18.68], [2.77, 6.05, 5.532], [8.522, 2.921, 12.36], [8.828, 3.955, 5.581], [6.67, 3.954, 8.93], [2.35, 8.626, 5.65], [1.227, 9.735, 5.985], [0.494, 7.548, 12.767], [9.748, 5.282, 12.445], [7.623, 1.512, 6.091], [4.093, 8.305, 9.97], [9.323, 7.994, 6.304], [3.457, 4.472, 9.09], [2.025, 3.406, 5.27], [4.542, 7.228, 8.815], [2.175, 1.933, 7.32], [3.672, 1.141, 12.696], [8.648, 1.117, 10.559], [0.671, 1.517, 9.512], [2.694, 4.637, 12.862], [5.944, 7.46, 7.996], [6.15, 8.318, 6.616], [2.325, 0.581, 13.442], [9.734, 6.865, 12.058], [10.372, 8.04, 9.352], [2.859, 0.068, 9.266], [8.635, 5.38, 7.732], [1.447, 2.0, 5.863], [6.861, 9.785, 10.388], [6.317, 2.349, 10.819], [6.001, 10.042, 11.768], [9.581, 3.946, 11.627], [2.174, 3.745, 11.667], [1.71, 0.561, 5.142], [4.253, 3.098, 9.36], [5.783, 8.8, 12.694], [3.375, 7.465, 6.1], [9.518, 6.581, 5.522], [7.617, 1.827, 11.6], [7.717, 8.217, 6.196], [4.442, 5.73, 9.389], [3.365, 7.484, 7.726], [2.111, 4.739, 6.246], [6.664, 7.197, 17.015], [8.258, 4.146, 8.707], [6.875, 0.624, 7.257], [3.033, 4.495, 7.541], [9.944, 7.774, 7.81], [6.976, 0.695, 12.588], [0.569, 3.231, 11.775], [5.924, 9.937, 6.709], [8.842, 2.826, 7.956], [9.612, 9.388, 9.906], [4.935, 7.755, 5.645], [0.576, 4.932, 6.744], [10.242, 9.147, 5.616], [1.47, 8.183, 9.434], [8.282, 10.26, 9.705], [5.784, 2.688, 9.33], [5.98, 1.523, 8.249], [9.863, 6.926, 10.416], [2.664, 9.132, 10.033], [9.023, 4.186, 10.138], [0.836, 9.036, 15.243], [1.67, 0.915, 8.473], [10.326, 1.927, 5.986], [8.086, 10.448, 8.102], [2.273, 4.439, 10.202], [2.055, 9.532, 11.48], [2.713, 10.322, 16.649], [1.298, 8.856, 18.632], [1.386, 4.841, 23.598], [0.79, 10.127, 17.125], [8.391, 6.286, 22.068], [10.228, 10.189, 12.956], [3.072, 8.322, 13.873], [10.208, 7.552, 19.445], [3.672, 1.823, 17.586], [1.456, 1.675, 19.79], [6.634, 2.45, 21.592], [10.034, 2.424, 19.501], [1.379, 2.397, 23.535], [7.582, 9.44, 14.545], [3.134, 3.693, 23.174], [1.405, 6.583, 20.026], [6.636, 3.7, 23.178], [2.855, 4.295, 18.339], [4.889, 10.091, 23.594], [3.29, 2.606, 19.395], [10.133, 7.693, 21.577], [2.968, 7.85, 19.502], [8.294, 1.123, 19.899], [5.102, 9.956, 16.075], [9.468, 10.129, 14.75], [8.131, 10.097, 18.237], [6.639, 10.42, 21.781], [8.392, 10.098, 23.592], [6.574, 2.312, 19.47], [3.139, 5.164, 21.782], [5.195, 3.742, 19.132], [8.732, 5.084, 18.152], [10.135, 10.419, 21.77], [6.79, 5.768, 17.866], [3.134, 2.443, 21.586], [10.302, 6.401, 17.636], [4.889, 1.034, 22.072], [10.139, 8.947, 23.16], [1.386, 1.031, 22.059], [10.128, 2.447, 21.58], [7.518, 7.026, 15.676], [0.113, 4.018, 18.521], [8.719, 6.273, 19.831], [8.387, 2.405, 23.544], [4.889, 6.282, 22.071], [7.009, 8.514, 17.872], [3.14, 8.945, 23.164], [6.649, 7.698, 21.586], [3.142, 7.691, 21.582], [3.141, 10.416, 21.774], [4.883, 4.843, 23.602], [2.856, 6.734, 17.822], [5.065, 7.049, 16.766], [1.388, 7.65, 23.53], [4.812, 1.267, 19.926], [1.438, 5.214, 17.179], [6.814, 7.542, 13.868], [8.398, 7.654, 23.542], [6.638, 5.17, 21.788], [8.554, 1.422, 15.212], [8.387, 1.038, 22.066], [1.388, 6.277, 22.064], [4.621, 5.493, 18.2], [4.882, 2.4, 23.548], [4.574, 1.617, 13.948], [4.894, 7.651, 23.54], [8.388, 4.848, 23.599], [10.138, 5.164, 21.778], [4.569, 6.499, 19.833], [6.644, 8.948, 23.17], [10.134, 3.694, 23.17], [1.39, 10.091, 23.585], [2.696, 1.949, 15.5], [1.545, 8.948, 13.39], [8.19, 3.544, 19.302], [9.883, 2.501, 16.223], [9.234, 9.236, 19.5], [1.039, 3.504, 16.038], [6.427, 0.74, 14.934], [5.199, 6.267, 14.029], [3.937, 3.894, 15.399], [9.352, 9.541, 16.755], [6.493, 0.991, 17.82], [0.55, 1.053, 15.538], [4.573, 0.305, 11.62], [0.771, 0.88, 11.547], [4.585, 10.655, 17.671], [9.938, 1.304, 17.798], [2.908, 2.274, 11.723], [3.653, 5.291, 14.381], [8.281, 7.327, 12.587], [2.375, 6.079, 15.484], [8.768, 3.865, 16.484], [3.327, 8.213, 16.001]]}, "notes_on_the_results": {"known_limit": "Where our DFT code holds a lanthanide's 4f shell in the core, it uses pslibrary's PAW files with an added f projector. That projector was set by agreement with VASP, so a repeat in VASP isn't wholly independent. "}, "run_times": ["melt and quench of 2 cells with the learned potential PET-MAD, 64 runs (166 atoms): 2,446 to 5,198 s each on 4 vCPUs (AMD EPYC, Intel Xeon).", "r²SCAN relaxation in our DFT code, 127 runs (166 atoms): 114 to 1,018 s each on 16 vCPUs (AMD EPYC, Intel Xeon).", "HSE06 single point in our DFT code, 4 runs (166 atoms): 541 to 1,932 s each on 16 vCPUs (AMD EPYC, Intel Xeon)."]}